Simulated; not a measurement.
{"series": "A metal's adatom takes a ligand from the terrace and desorbs (the metal and its face: W on W(110); the element that it takes: Cl; the atoms of that element that it already has: 1; the atoms of that element on the cell's terrace: 1)", "what_changes": "its other ligands, which are O atoms", "about": "These values are gathered from the members' own records, and the series may have further members that aren't given here. A pair of members is compared in the methods that have both. The methods disagree on it if two put it in opposite orders, each by more than any stated margin, and it's otherwise too close to tell if one is within that margin. Signs are counted likewise. A percentage is null where the mean size is within the margin. Agreement between methods doesn't show that they're right.", "quantities": [{"quantity": "the barrier to the ligand's uptake, from the lowest earlier minimum, in eV", "methods_and_checks": ["Plane-wave PAW DFT on slabs in the DFT code, with no zero-point terms. A learned potential proposed the structures, r²SCAN+rVV10 converged them, and any other method is a single point on those. This sort of step hasn't been checked against measurements. In a related check of 14 measured bonds of H, O, Cl and I atoms to metals, r²SCAN+rVV10 overbound by a mean 12% (28% in the four with a halogen), where RPBE erred by 5%. RPBE has no dispersion term, so can put a state that dispersion binds, as it does a large adsorbed molecule, far too high. The methods' agreement is therefore also counted without it. Each member's path starts from just one arrangement. So a difference of several tenths of an eV, or as much as a barrier itself, may only reflect the side from which the ligand comes, or a missed path."], "members": [{"member": "0", "note": "Its own record lists a doubt. The barrier counts from before a move of 2.9 Å to the path's start, whose own saddle wasn't located. ", "r²SCAN+rVV10": 0.77, "rev-vdW-DF2": 0.67, "RPBE": 0.93}, {"member": "1", "note": "Its own record lists a doubt. Its path ends 0.22 eV above the lowest adsorbed product found.", "r²SCAN+rVV10": 1.17, "rev-vdW-DF2": 1.16, "RPBE": 0.96}, {"member": "2", "note": "It counts from a form of the surface 0.14 eV below the prepared one.", "r²SCAN+rVV10": 0.75, "rev-vdW-DF2": 0.62, "RPBE": 0.39}], "agreement": {"margin": 0.03, "all methods but RPBE": {"on_each_member's_sign": {"agree": 3, "disagree": 0}, "on_each_pair's_order": {"agree": 2, "disagree": 0, "too_close_to_tell": 1}}, "all methods": {"on_each_member's_sign": {"agree": 3, "disagree": 0}, "on_each_pair's_order": {"agree": 1, "disagree": 0, "too_close_to_tell": 2}}, "rev-vdW-DF2 against r²SCAN+rVV10": {"on_each_member's_sign": {"agree": 3, "disagree": 0}, "on_each_pair's_order": {"agree": 2, "disagree": 0, "too_close_to_tell": 1}, "mean_difference": -0.08, "mean_absolute_difference_as_percent_of_the_mean_size": 8.9, "mean_absolute_difference_in_changes_between_members_as_percent_of_their_mean_size": 28.6}, "RPBE against r²SCAN+rVV10": {"on_each_member's_sign": {"agree": 3, "disagree": 0}, "on_each_pair's_order": {"agree": 1, "disagree": 0, "too_close_to_tell": 2}, "mean_difference": -0.137, "mean_absolute_difference_as_percent_of_the_mean_size": 27.1, "mean_absolute_difference_in_changes_between_members_as_percent_of_their_mean_size": 123.8}}}, {"quantity": "the reaction energy of the ligand's uptake, to the lowest adsorbed product found, in eV", "methods_and_checks": ["Plane-wave PAW DFT on slabs in the DFT code, with no zero-point terms. A learned potential proposed the structures, r²SCAN+rVV10 converged them, and any other method is a single point on those. This sort of step hasn't been checked against measurements. In a related check of 14 measured bonds of H, O, Cl and I atoms to metals, r²SCAN+rVV10 overbound by a mean 12% (28% in the four with a halogen), where RPBE erred by 5%. RPBE has no dispersion term, so can put a state that dispersion binds, as it does a large adsorbed molecule, far too high. The methods' agreement is therefore also counted without it."], "members": [{"member": "0", "note": "Its own record lists a doubt.", "r²SCAN+rVV10": 0.02, "rev-vdW-DF2": -0.09, "RPBE": 0.06}, {"member": "1", "note": "Its own record lists a doubt.", "r²SCAN+rVV10": 0.92, "rev-vdW-DF2": 0.92, "RPBE": 0.71}, {"member": "2", "note": "It counts from a form of the surface 0.14 eV below the prepared one.", "r²SCAN+rVV10": 0.69, "rev-vdW-DF2": 0.56, "RPBE": 0.36}], "agreement": {"margin": 0.03, "all methods but RPBE": {"on_each_member's_sign": {"agree": 2, "disagree": 0, "too_close_to_tell": 1}, "on_each_pair's_order": {"agree": 3, "disagree": 0}}, "all methods": {"on_each_member's_sign": {"agree": 2, "disagree": 1}, "on_each_pair's_order": {"agree": 3, "disagree": 0}}, "rev-vdW-DF2 against r²SCAN+rVV10": {"on_each_member's_sign": {"agree": 2, "disagree": 0, "too_close_to_tell": 1}, "on_each_pair's_order": {"agree": 3, "disagree": 0}, "mean_difference": -0.08, "mean_absolute_difference_as_percent_of_the_mean_size": 14.7, "mean_absolute_difference_in_changes_between_members_as_percent_of_their_mean_size": 14.4}, "RPBE against r²SCAN+rVV10": {"on_each_member's_sign": {"agree": 2, "disagree": 0, "too_close_to_tell": 1}, "on_each_pair's_order": {"agree": 3, "disagree": 0}, "mean_difference": -0.167, "mean_absolute_difference_as_percent_of_the_mean_size": 35.6, "mean_absolute_difference_in_changes_between_members_as_percent_of_their_mean_size": 41.1}}}, {"quantity": "the desorption energy of the lowest adsorbed product found, in eV", "methods_and_checks": ["Plane-wave PAW DFT on slabs in the DFT code, with no zero-point terms. A learned potential proposed the structures, r²SCAN+rVV10 converged them, and any other method is a single point on those. This sort of step hasn't been checked against measurements. In a related check of 14 measured bonds of H, O, Cl and I atoms to metals, r²SCAN+rVV10 overbound by a mean 12% (28% in the four with a halogen), where RPBE erred by 5%. RPBE has no dispersion term, so can put a state that dispersion binds, as it does a large adsorbed molecule, far too high. The methods' agreement is therefore also counted without it."], "members": [{"member": "0", "note": "Its own record lists a doubt.", "r²SCAN+rVV10": 6.95, "rev-vdW-DF2": 7.06, "RPBE": 5.57}, {"member": "1", "note": "Its own record lists a doubt.", "r²SCAN+rVV10": 5.47, "rev-vdW-DF2": 5.18, "RPBE": 3.71}, {"member": "2", "r²SCAN+rVV10": 4.74, "rev-vdW-DF2": 4.24, "RPBE": 2.71}], "agreement": {"margin": 0.03, "all methods but RPBE": {"on_each_member's_sign": {"agree": 3, "disagree": 0}, "on_each_pair's_order": {"agree": 3, "disagree": 0}}, "all methods": {"on_each_member's_sign": {"agree": 3, "disagree": 0}, "on_each_pair's_order": {"agree": 3, "disagree": 0}}, "rev-vdW-DF2 against r²SCAN+rVV10": {"on_each_member's_sign": {"agree": 3, "disagree": 0}, "on_each_pair's_order": {"agree": 3, "disagree": 0}, "mean_difference": -0.227, "mean_absolute_difference_as_percent_of_the_mean_size": 5.2, "mean_absolute_difference_in_changes_between_members_as_percent_of_their_mean_size": 27.6}, "RPBE against r²SCAN+rVV10": {"on_each_member's_sign": {"agree": 3, "disagree": 0}, "on_each_pair's_order": {"agree": 3, "disagree": 0}, "mean_difference": -1.72, "mean_absolute_difference_as_percent_of_the_mean_size": 30.1, "mean_absolute_difference_in_changes_between_members_as_percent_of_their_mean_size": 29.4}}}, {"quantity": "the reaction energy, to the product in the gas, in eV", "methods_and_checks": ["Plane-wave PAW DFT on slabs in the DFT code, with no zero-point terms. A learned potential proposed the structures, r²SCAN+rVV10 converged them, and any other method is a single point on those. This sort of step hasn't been checked against measurements. In a related check of 14 measured bonds of H, O, Cl and I atoms to metals, r²SCAN+rVV10 overbound by a mean 12% (28% in the four with a halogen), where RPBE erred by 5%. RPBE has no dispersion term, so can put a state that dispersion binds, as it does a large adsorbed molecule, far too high. The methods' agreement is therefore also counted without it."], "members": [{"member": "0", "note": "Its own record lists a doubt.", "r²SCAN+rVV10": 6.97, "rev-vdW-DF2": 6.96, "RPBE": 5.62}, {"member": "1", "note": "Its own record lists a doubt.", "r²SCAN+rVV10": 6.39, "rev-vdW-DF2": 6.1, "RPBE": 4.42}, {"member": "2", "note": "It counts from a form of the surface 0.14 eV below the prepared one.", "r²SCAN+rVV10": 5.43, "rev-vdW-DF2": 4.8, "RPBE": 3.07}], "agreement": {"margin": 0.03, "all methods but RPBE": {"on_each_member's_sign": {"agree": 3, "disagree": 0}, "on_each_pair's_order": {"agree": 3, "disagree": 0}}, "all methods": {"on_each_member's_sign": {"agree": 3, "disagree": 0}, "on_each_pair's_order": {"agree": 3, "disagree": 0}}, "rev-vdW-DF2 against r²SCAN+rVV10": {"on_each_member's_sign": {"agree": 3, "disagree": 0}, "on_each_pair's_order": {"agree": 3, "disagree": 0}, "mean_difference": -0.31, "mean_absolute_difference_as_percent_of_the_mean_size": 4.9, "mean_absolute_difference_in_changes_between_members_as_percent_of_their_mean_size": 40.3}, "RPBE against r²SCAN+rVV10": {"on_each_member's_sign": {"agree": 3, "disagree": 0}, "on_each_pair's_order": {"agree": 3, "disagree": 0}, "mean_difference": -1.89, "mean_absolute_difference_as_percent_of_the_mean_size": 30.2, "mean_absolute_difference_in_changes_between_members_as_percent_of_their_mean_size": 65.6}}}]}